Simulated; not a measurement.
{"formula": "Ag2Sc2ZrS6", "space_group": "P-31m", "property": "Seebeck coefficient against doping and temperature", "of": {"carriers": "holes"}, "method": {"name": "Boltzmann equation at a constant relaxation time, on HSE06's bands with spin–orbit coupling, as our own script fitted them to its levels and r²SCAN's", "program": "The DFT code and BoltzTraP2 26.3.1", "known_error": "In our only tests with gaps over 1 eV in r²SCAN, on three oxides and TiCoSb, whose gaps reach 2.2 eV, it fell short of all 14 measured coefficients, typically by a third."}, "notes": ["BoltzTraP2 interpolated the bands from 370 k-points that symmetry leaves distinct, and misses further points near the edges by about 1 meV.", "Each mass is that of one parabolic band with as many holes and the same conductivity or Seebeck coefficient.", "The values without an axis are for grains of all orientations side by side.", "While one sign of carrier conducts, the coefficient depends on how the relaxation time changes with energy, and not on its length. The second set of values has scattering in proportion to the density of states, which in doped crystals missed measurements by more, nearly always falling short, and sometimes had the wrong sign.", "The highest power factor is sought among the dopings of 10¹⁷ to 10²¹ per cm³ that give the coefficient the carriers' own sign, and leave the Fermi level within 0.5 eV of the gap.", "Doping only moves the Fermi level in the static crystal's bands, which is crude at 10²¹ per cm³. Phonon drag and polarons are left out, and whether the crystal can be so doped or so heated isn't calculated.", "The remaining notes are on the crystal's structure and ground state.", "r²SCAN puts Cu's and Ag's filled d levels too high, so such a compound's gap is typically 0.6 to 1.1 eV too narrow, and can close."], "caution": "Some of these results are doubtful; see the notes after them.", "structure": {"cell": {"a": 6.403, "c": 6.392}, "sites": [["Ag", "2c", "1/3", "2/3", 0], ["Sc", "2d", "1/3", "2/3", 0.5], ["Zr", "1b", 0, 0, 0.5], ["S", "6k", 0.3311, 0, 0.2726]], "relaxed_in": "r²SCAN", "starting_structure": "a calculated one from the Alexandria database"}, "values": {"net_doping_per_cm3": [1e+18, 1e+19, 1e+20, 1e+21], "seebeck_coefficient_microvolt_per_K": {"300 K": [584, 394, 228, 66], "600 K": [693, 495, 300, 110], "900 K": [733, 535, 337, 143]}, "seebeck_coefficient_with_scattering_by_density_of_states_microvolt_per_K": {"300 K": [383, 199, 91, 66], "600 K": [579, 384, 215, 96], "900 K": [666, 468, 280, 114]}, "seebeck_coefficient_by_axis_microvolt_per_K": {"a": {"300 K": [556, 369, 212, 66], "600 K": [684, 487, 294, 112], "900 K": [731, 532, 336, 145]}, "c": {"300 K": [630, 436, 250, 65], "600 K": [704, 505, 307, 109], "900 K": [736, 537, 339, 141]}}, "conductivity_over_relaxation_time_1e18_per_ohm_m_s": {"300 K": [0.052, 0.51, 5.0, 47], "600 K": [0.048, 0.48, 4.8, 46], "900 K": [0.046, 0.46, 4.5, 43]}, "conductivity_over_relaxation_time_by_axis_1e18_per_ohm_m_s": {"a": {"300 K": [0.049, 0.48, 4.3, 36], "600 K": [0.04, 0.4, 3.9, 36], "900 K": [0.037, 0.37, 3.6, 34]}, "c": {"300 K": [0.057, 0.58, 6.3, 68], "600 K": [0.065, 0.65, 6.5, 65], "900 K": [0.063, 0.63, 6.3, 60]}}, "undoped_seebeck_coefficient_microvolt_per_K": {"900 K": 158}, "undoped_seebeck_coefficient_with_scattering_by_density_of_states_microvolt_per_K": {"900 K": 109}, "undoped_seebeck_coefficient_by_axis_microvolt_per_K": {"a": {"900 K": -71}, "c": {"900 K": 586}}, "undoped_conductivity_over_relaxation_time_1e18_per_ohm_m_s": {"900 K": 0.00045}, "undoped_conductivity_over_relaxation_time_by_axis_1e18_per_ohm_m_s": {"a": {"900 K": 0.00044}, "c": {"900 K": 0.00048}}, "undoped_carriers_of_each_sign_per_cm3": {"900 K": 5600000000000000.0}, "fermi_level_below_the_valence_band_top_eV": {"300 K": [-0.08, -0.01, 0.06, 0.18], "600 K": [-0.25, -0.13, 0.0, 0.17], "900 K": [-0.44, -0.26, -0.08, 0.15]}, "conductivity_mass_in_electron_masses": {"300 K": [0.54, 0.55, 0.57, 0.6], "600 K": [0.59, 0.59, 0.59, 0.62], "900 K": [0.62, 0.62, 0.62, 0.66]}, "seebeck_mass_in_electron_masses": {"300 K": [2.0, 2.1, 2.6, 2.2], "600 K": [2.3, 2.4, 2.4, 2.0], "900 K": [2.1, 2.1, 2.1, 1.9]}, "highest_power_factor_over_relaxation_time_1e10_W_per_m_K2_s": {"300 K": 33, "600 K": 65, "900 K": 91}, "doping_at_that_power_factor_per_cm3": {"300 K": 3e+20, "600 K": 5e+20, "900 K": 7e+20}, "seebeck_coefficient_at_that_power_factor_microvolt_per_K": {"300 K": 149, "600 K": 169, "900 K": 174}, "gap_of_these_bands_eV": 1.69}, "ground_state": {"method": "r²SCAN", "program": "dft", "energy_above_hull_meV_per_atom": 19, "magnetic_order": "none"}, "notes_on_the_results": {"notes": ["The bands are r²SCAN's, corrected by a fit to HSE06's own levels at 37 k-points. Near the edges the fit misses a point that is left out of it by about 3 meV, on average.", "The bands have a gap of 1.69 eV, against a gap of 1.14 eV in r²SCAN with spin–orbit coupling.", "Within 0.3 eV of their top, the valence bands have maxima at A (one valley), at A (one valley, 0.05 eV lower) and at M (3 valleys, 0.07 eV lower). Valleys with a barrier of under 15 meV between them count as one.", "The undoped values hang on the gap, and the coefficient above all on the assumption that electrons and holes have the same relaxation time. At 900 K they hold only for a perfect crystal, since a real one's defects can outnumber so few carriers. At 900 K the coefficient can be tens of μV/K off, since the sums count no state over 18 kT from the Fermi level. At 300 and 600 K the gap is too wide for the sums to give them."]}, "run_times": {"this_property": ["r²SCAN+SOC single point with band energies, 7 runs (11 atoms, 4×4×4 k-mesh): from 10 s (bands at 7 k-points) to 50 s (bands at 110 k-points) on 16 vCPUs, summing to 3.4 min.", "Gaussian-process model of a hybrid's correction to the bands, 3 runs: 1 s each on 4 vCPUs (AMD EPYC), summing to 3 s.", "HSE06+SOC single point with band energies, 2 runs (11 atoms, 3×3×3 k-mesh, light settings): 3.1 min (bands at 12 k-points) and 3.2 min (bands at 18 k-points) on 16 vCPUs (Intel Xeon).", "BoltzTraP2, band interpolation and Boltzmann transport (11 atoms, 7 bands, 370 irreducible k-points): 6 s on 4 vCPUs (AMD EPYC).", "BoltzTraP2, band interpolation and search for valleys (11 atoms, 7 bands, 370 irreducible k-points): 3 s on 4 vCPUs (AMD EPYC).", "Together these used 2.6 vCPU-hours."]}}